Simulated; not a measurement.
{"formula": "URe2", "space_group": "Cmcm", "property": "magnetic ground state among collinear orders", "method": {"name": "r²SCAN", "program": "dft", "known_error": "On compounds of Ce, Yb and the actinides in our tests, it told rightly whether a magnet has a net moment or is an antiferromagnet in 29 of 41, and gave moments to 30 of 43 that have no magnetic order."}, "notes": ["The moments are spins alone, and a site's is that within a sphere whose radius is about 0.4 of its atom's shortest bond.", "A label such as Re1 counts that element's sites, in the structure's order.", "The values with spin–orbit coupling rest on a further run, with no atom moved and the spins started along c. All the others leave it out.", "The polarisation is averaged over about 0.1 eV.", "A partly filled 5f shell has several states in r²SCAN, and a calculation can end in one that is up to 0.1 eV per atom above the lowest, with another gap and another ranking of the magnetic orders. In our tests, r²SCAN's volumes for metals with moments on uranium ran from 4% too small to 7% too large. An order of the 5f electrons can distort a crystal far more here than it really does: in our tests it strained a cubic one by 3.5%.", "The moments on uranium are the spins alone, without the orbital moment, which opposes the spin and is usually as large or larger. The real moments on uranium, and their order, may be quite different, and in many such metals they vanish.", "DFT can miss strong correlation in the 5f bands of uranium, so the real states at the Fermi level may be quite different.", "r²SCAN can give a metal moments that are too large, or that the real one lacks, and can choose the wrong order."], "caution": "Some of these results are doubtful; see the notes after them.", "structure": {"cell": {"a": 5.883, "b": 8.63, "c": 8.604}, "sites": [["U", "8f", 0, 0.3338, 0.068], ["Re", "4a", 0, 0, 0], ["Re", "4c", 0, 0.8223, 0.25], ["Re", "8g", 0.2472, 0.5804, 0.25]], "relaxed_in": "r²SCAN", "starting_structure": "a calculated one from the Materials Project"}, "values": {"magnetic_order": "ferromagnetic", "kind_of_order_is_decided_in_this_method": false, "net_moment_μB_per_formula_unit": 1.64, "magnetisation_T": 0.35, "site_moments_μB": {"U": 1.63, "Re1": -0.12, "Re3": -0.18}, "spin_polarisation_at_fermi_level_percent": 35, "with_spin_orbit": {"sizes_of_spin_moments_μB": {"U": 1.37, "Re": {"from": 0.02, "to": 0.14}}, "net_spin_moment_μB_per_formula_unit": 1.42}, "without_it_on_the_same_k_points": {"sizes_of_spin_moments_μB": {"U": 1.64, "Re": {"from": 0.03, "to": 0.19}}, "net_spin_moment_μB_per_formula_unit": 1.65}, "list_of_orders_from_another_structure_or_filling": [{"order": "spins opposed in none of the U–U pairs at 2.66 Å and 1/3 at 3.50 Å (1.3 μB on U)", "energy_meV_per_magnetic_atom": -17.9}, {"order": "spins opposed in none of the U–U pairs at 2.66 Å and 2/3 at 3.50 Å (1.2 μB on U)", "energy_meV_per_magnetic_atom": -8.2}, {"order": "parallel spins (1.2 μB on U)", "energy_meV_per_magnetic_atom": 0}, {"order": "spins opposed in none of the U–U pairs at 2.66 Å and all at 3.50 Å (1.3 μB on U)", "energy_meV_per_magnetic_atom": 23}, {"order": "spins opposed in all of the U–U pairs at 2.66 Å and all at 3.50 Å (1.2 μB on U)", "energy_meV_per_magnetic_atom": 27}]}, "ground_state": {"method": "r²SCAN", "program": "dft", "energy_above_hull_meV_per_atom": 0}, "notes_on_the_results": {"notes": ["By their coarse meshes of k-points, the list's energies can be several meV off.", "The runs in the list of orders had another structure, spin state or filling of the orbitals than the ground state, so their energies don't measure the coupling of its spins.", "The crystal's relaxation began in space group P6_3/mmc with 12 atoms in the primitive cell, and didn't keep that symmetry.", "The magnetic order is undecided, since an order that lay near or below parallel spins in rougher runs has no final run on this structure. The values are for the lowest that has one.", "This is the lowest state found from ten collinear starts. The list's distances and energies, per U, are from rougher runs with fewer k-points, on the structure to which parallel spins first relaxed. With the two compared states relaxed and with the full k-points, the best other state lies 13.6 meV per U higher. The list leaves out further states, from +50 up.", "Parallel spins gain 91 meV per U by a distortion that changes the crystal's symmetry, to which an opposed order led. Much of that gain may come from another filling of the f orbitals, and not from the atoms' moves.", "Another order, which lay 8.2 meV per U below parallel spins in the rougher runs, has no final run on this state's structure. So their lead may be smaller."]}}